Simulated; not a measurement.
{"formula": "WSe2", "space_group": "P6_3/mmc", "property": "point defect", "of": {"defect": "interstitial Cl"}, "method": {"name": "HSE06 supercell at one k-point, with the atoms relaxed from where r²SCAN+rVV10 left them after a search in PBEsol, and corrected for its size, with r²SCAN+rVV10's changes of energy in a larger supercell of 114 atoms", "program": "VASP 6.6.1, with our DFT code for the band gap and the permittivities, and pydefect 0.10.1 for the correction", "known_error": "This sort of defect wasn't checked systematically, but donors' levels deeper than 0.1 eV were 0.3 eV from measured ones on average, and anion vacancies' 0.5 eV; those tests had no larger supercell and no relaxation in the hybrid. This method failed a later check on impurities of many sorts, though it would have passed without the cases in Ge. It missed 11 of 52 measured levels, and we allowed at most a fifth. With each missed one put at a band edge, it was off by 17% of the gap on average, and a guess of mid-gap by 24%. That leaves out 54 more, which it hadn't settled or hadn't been run for. Of the 33 in hosts other than Ge it missed 2, and was off by 9%, against that guess's 24%."}, "notes": ["Charges from +1 to −1 were calculated, in a supercell of 54 atoms whose images lie 9.9 Å apart. There, at one mean-value k-point, away from Γ, VASP relaxed twelve defect structures with PBEsol, and then, with r²SCAN+rVV10, the best at each charge that the defect held. A relaxation stops, often at its first step in the second functional, once it is predicted to gain under 4 meV more in the first or 8 meV in the second, and that gain is counted. One that runs out of steps may have up to 50 meV left. The size correction (after Kumagai and Oba) uses a static permittivity of 6.4 to 14.6 by axis.", "Only its likeliest places were calculated, so a lower one may have been missed. Only the nearest neighbours are listed, so longer bonds may be left out.", "The remaining notes are on the crystal's structure and ground state.", "The gap in r²SCAN+rVV10 is typically 20 to 30% too narrow, by our tests."], "structure": {"cell": {"a": 3.3, "c": 13.149}, "sites": [["W", "2c", "1/3", "2/3", 0.25], ["Se", "4f", "1/3", "2/3", 0.6233]], "relaxed_in": "r²SCAN+rVV10", "starting_structure": "a measured one from the Crystallography Open Database"}, "values": {"host_band_gap_eV": 1.52, "stable_charges": [1, -1], "transition_levels": [{"charges": "+1/-1", "above_valence_band_eV": 0.25, "below_conduction_band_eV": 1.27}]}, "ground_state": {"method": "r²SCAN+rVV10", "program": "our DFT code", "energy_above_hull_meV_per_atom": 0, "magnetic_order": "none"}, "notes_on_the_results": {"notes": ["VASP then relaxed the perfect cell and two of the defect's structures in HSE06, on the same lattice but without dispersion forces. The perfect cell's atoms moved by up to 0.02 Å, which gained 0.13 eV, and the defect's structures were given the same moves beforehand. The valence-band top is the perfect cell's highest level, moved by r²SCAN's step from its k-point to the true top. The gap of 1.52 eV is HSE06's by our DFT code on r²SCAN's structure, plus the 0.02 eV by which relaxing widened it at the cell's k-point. These values leave out spin–orbit coupling, which narrows the ground state's gap by 0.08 eV.", "With r²SCAN+rVV10, VASP also relaxed the states that are stable or nearly so in a larger supercell, of 114 atoms whose images lie 14.4 Å apart, and corrected them likewise. That changed their energies by 0.00 eV at +1 and +0.19 eV at −1. HSE06 wasn't run in that cell, and its energies at those charges are given the same changes.", "As the Fermi level rises through the gap, the defect's charge goes from +1 to −1. (+1/−1) lies 0.25 eV above the valence-band top and 1.27 eV below the conduction-band bottom. It takes more than one electron at once (negative U), and there the charge 0 lies 0.15 eV higher by a hydrogen-like estimate.", "Counting from the valence-band top, the study from r²SCAN+rVV10's energies, in HSE06's gap of 1.50 eV on r²SCAN's structure, has (+1/−1) at 0.20 eV.", "At a charge of −1, it has 6 Se at 2.72 Å. At a charge of +1, it has 1 Se at 2.08 Å.", "The defect's own relaxation in HSE06 gained 0.03 eV at +1 and 0.01 eV at −1.", "The functionals r²SCAN+rVV10, HSE06 and DD-RSH-CAM agree that this defect can turn positive (a donor level) or negative (an acceptor level), and that it is stable at a charge of +1 and −1. A level counts here however deep it is, and needn't dope the crystal. The one level that can be compared is (+1/−1): r²SCAN+rVV10, HSE06 and DD-RSH-CAM put it 13%, 16% and 20% of the way up their gaps, and differ by 7% of the gap. These results aren't independent: each hybrid starts from r²SCAN+rVV10's structures and spins and tries no other charge, and r²SCAN+rVV10 takes HSE06's band edges.", "Across a series of dopants between the atoms in this crystal, r²SCAN+rVV10, HSE06 and DD-RSH-CAM mostly agree on the trend of the levels that all three give as values. Among 8 dopants, 18 pairs of those levels have the same charges and lie at least 5% of the gap apart in some functional, and all three put 17 of these pairs in the same order. That leaves out any level that one of them doesn't settle, on which they may agree less. On whether a dopant can turn positive, negative, both or neither anywhere in the gap, they agree for 10 of the 11 whose stable charges all three give."]}, "run_times": {"this_property": ["Our DFT code, r²SCAN single point, 2 runs (6 atoms): 4 s (363 k-points) and 6 s (98 k-points) on 4 vCPUs.", "Our DFT code, r²SCAN single point with band energies, 3 runs (6 atoms): from 4 s (98 k-points, bands at 27 k-points) to 15 s (243 k-points, bands at 4 k-points) on 4 vCPUs, summing to 28 s.", "Our DFT code, HSE06 single point with band energies (6 atoms, 128 k-points, bands at 3 k-points): 21 s on 16 vCPUs (AMD EPYC).", "Our DFT code, r²SCAN DFPT Γ-point phonons, permittivity and Born charges with their ground state (6 atoms, 128 k-points, further k-points of its own for the field's response): 44 s on 4 vCPUs (AMD EPYC 9R45).", "pydefect, finite-size charge corrections, 16 runs: 2 to 3 s each on 4 vCPUs, summing to 40 s.", "Its runs, timed or not, include those on the perfect crystal, and the semilocal search for the defect's structures."]}}